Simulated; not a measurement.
{"what": "The passage of one Cu atom through graphene with a divacancy whose 4 rim atoms each carry one H.", "series": ["Metals through graphene with a divacancy whose 4 rim atoms each carry one H (the metal changes)", "Cu through openings in graphene (the opening changes)"], "method": "Plane-wave PAW DFT in our DFT code, with a smooth cutoff about 510 eV, Gaussian smearing of 0.05 eV, a dipole correction and a search for lower electronic states at each minimum and top. Structures, and every value that names no other method, are from r²SCAN+rVV10 on a shifted 2×2 k-mesh, at its own lattice constant. The values of HSE06+rVV10, rev-vdW-DF2, RPBE are single points at those structures, and not their own minima or saddles. HSE06's rVV10 has our DFT code's own fitted damping. RPBE has no dispersion. VASP 6.6.1 repeated r²SCAN+rVV10's single points with its own PAW datasets, at 600 eV. Each value under energies includes the change that r²SCAN+rVV10 gave on a shifted 4×4 k-mesh. The periodic cell is neutral, with one guest, and the sheet free-standing, with no substrate, metal film or field. Energies are static, with no zero-point or thermal terms, and with collinear spin and no spin–orbit coupling.", "search": "The learned potential PET-MAD-S 1.6 proposed the structures: it dropped the atom on up to ten spots of each face (or of one, where they're alike) and put it at 16 random places in the sheet, all within 2.5 Å of the defect's middle, and relaxed 6 ways through, of which 2 had their minima relaxed in DFT. The minima and tops given here were then relaxed in r²SCAN+rVV10, with every atom free and the cell fixed, the tops by a climbing elastic band. The atom was also dropped into the widest channel in r²SCAN+rVV10 itself. The path is the lowest over all those hops, which may be joined through copies by symmetry. Hops that looked far lower than the highest weren't climbed. No path was tried on which the atom stays behind in place of one of the sheet's, so a lower route may exist. The landings and the path were chosen on the coarser k-mesh. In choosing the deepest minimum, two more within 0.15 eV of the lowest were also compared on the finer one.", "lab_check": "The barriers are unchecked, as we found no measured one for a metal's passage through a known opening. Against related measurements, mostly on supported sheets or bulk crystals, r²SCAN+rVV10 missed two of our marks. Taking a top under the free atom's energy plus 0.3 eV as passable, it gave 4 of 5 reported outcomes (3 of them inferred with DFT's help), but not the only one that was blocked, Au at bilayer silica. For K on graphene it gave a binding 46% (0.46 eV) stronger, and a height just over 7% lower, than those on graphite, against marks of 25% and 7%. It met our marks on 6 bond lengths in graphene's holes (1.2% off on average; 4 are EXAFS fits of N-doped carbon powders) and on adatoms' sites and magnetism (5 of 6 right, but not Co's site).", "known_errors": "The search can miss a lower path or minimum. A second one, with other random starts and twice the effort, moved 5 of 58 random cases' barriers by over 0.1 eV: one down by 0.4 eV (53%), and four up by 8 to 14%. Another learned potential led DFT to a barrier over 0.1 eV lower in 2 of 27 (by 4 to 5%), and to such a deeper minimum in 1 of 28 (by 7% of its binding). Cells about twice as large moved 10 barriers by 0.05 eV on average (1.5% of their mean, but 45% of the smallest), and their binding energies by up to 7%, though the cases that depend most on the k-mesh weren't among them. In 4 cases VASP, on the same structures, differed by up to 0.02 eV in the barrier (at most 8%) and up to 0.13 eV in the binding energy (29% of that one).", "definitions": "A minimum counts if the guest has pulled none of the sheet's atoms from its place and lies within 3.3 Å of the defect's axis, or else only where no other was found. A landing is the lowest such one that an atom dropped from that side relaxed into, which can lie within the sheet, or at which the proposed paths stopped at over 0.5 Å from the middle on that side, if the way from there has the same top. A barrier is the path's top over that landing, so it leaves out the energy to get away again afterwards. The binding energy is the free atom's and the empty sheet's, less that of the deepest minimum that counts, which needn't lie on the path. A height is over the sheet's middle plane, as that lies about the atom. The solid metal is fcc Cu.", "empty_sheet": {"cell": "C70H4", "unstrained_lattice_constant_A": 2.455, "faces_are_alike": true, "widest_straight_channel_radius_to_the_nuclei_A": 1.35, "buckling_A": 1.16, "cell_moment_muB": {"r²SCAN+rVV10": 0.0, "HSE06+rVV10": 0.0, "rev-vdW-DF2": 0.0, "RPBE": 0.0, "r²SCAN+rVV10 in VASP": 0.0}, "work_function_of_the_upper_face_eV": 4.27, "about": "This is the lowest form that was found from starts near the plain cut. One whose atoms have hopped to other sites could be lower.", "largest_move_as_the_opening_relaxed_A": 1.48}, "free_atom_moment_muB": {"r²SCAN+rVV10": 1.0, "HSE06+rVV10": 1.0, "rev-vdW-DF2": 1.0, "RPBE": 1.0, "r²SCAN+rVV10 in VASP": 1.0}, "energies": {"barrier_from_above_eV": {"r²SCAN+rVV10": 0.74, "HSE06+rVV10": 1.22, "rev-vdW-DF2": 0.96, "RPBE": 1.12, "r²SCAN+rVV10 in VASP": 0.74}, "binding_energy_eV": {"r²SCAN+rVV10": 0.93, "HSE06+rVV10": 0.63, "rev-vdW-DF2": 0.77, "RPBE": 0.38, "r²SCAN+rVV10 in VASP": 0.93}, "top_over_the_free_atom_eV": {"r²SCAN+rVV10": -0.19, "HSE06+rVV10": 0.59, "rev-vdW-DF2": 0.19, "RPBE": 0.75, "r²SCAN+rVV10 in VASP": -0.2}, "deepest_minimum_over_the_solid_metal_eV": {"r²SCAN+rVV10": 3.21}, "top_over_the_solid_metal_eV": {"r²SCAN+rVV10": 3.95}, "deepest_minimum_over_an_adatom_on_the_perfect_sheet_eV": {"r²SCAN+rVV10": -0.3, "HSE06+rVV10": -0.37, "rev-vdW-DF2": -0.38, "RPBE": -0.48}, "top_over_an_adatom_on_the_perfect_sheet_eV": {"r²SCAN+rVV10": 0.44, "HSE06+rVV10": 0.85, "rev-vdW-DF2": 0.58, "RPBE": 0.64}}, "agreement": {"barrier_from_above": "The 4 functionals span 0.48 eV (65% of r²SCAN+rVV10's value), and agree on the sign.", "binding_energy": "The 4 functionals span 0.55 eV (59% of r²SCAN+rVV10's value), and agree on the sign.", "top_over_the_free_atom": "The 4 functionals span 0.94 eV (495% of r²SCAN+rVV10's value), and differ in sign."}, "rates": {"about": "log₁₀ of the passages a second of an atom at the upper landing, by Arrhenius's law with an assumed, and not calculated, attempt frequency of 10¹³ per second. It leaves out getting away on the far side, and the atom's leaving by easier ways.", "at_100_C": {"r²SCAN+rVV10": 3.0, "HSE06+rVV10": -3.5, "rev-vdW-DF2": 0.0, "RPBE": -2.1, "spread_in_decades": 6.5}, "at_400_C": {"r²SCAN+rVV10": 7.5, "HSE06+rVV10": 3.9, "rev-vdW-DF2": 5.8, "RPBE": 4.6, "spread_in_decades": 3.6}}, "landing_from_above": {"height_A": 2.28, "nearest_neighbours_A": {"C": [1.97]}, "guest_hirshfeld_moment_muB": 0.54, "guest_bader_charge_e": 0.18, "largest_move_of_a_sheet_atom_A": 0.2, "cell_moment_muB": {"r²SCAN+rVV10": 1.0, "HSE06+rVV10": 1.0, "rev-vdW-DF2": 1.0, "RPBE": 1.0, "r²SCAN+rVV10 in VASP": 1.0}, "work_function_of_the_upper_face_eV": 4.2}, "top_of_the_path": {"height_A": -0.0, "nearest_neighbours_A": {"H": [1.92, 1.93, 2.02, 2.02], "C": [2.03, 2.03, 2.11, 2.11]}, "guest_hirshfeld_moment_muB": 0.07, "guest_bader_charge_e": 0.67, "largest_move_of_a_sheet_atom_A": 0.75, "cell_moment_muB": {"r²SCAN+rVV10": 0.02, "HSE06+rVV10": 2.0, "rev-vdW-DF2": 0.44, "RPBE": 0.53, "r²SCAN+rVV10 in VASP": 0.02}, "about_the_moments": "On the finer k-mesh r²SCAN+rVV10 gives the cell 0.49 μB, so these moments, and the splitting of any levels, come partly from the coarser one.", "work_function_of_the_upper_face_eV": 3.94, "energy_of_bending_the_sheet_alone_eV": 2.24}, "path": {"about": "From above to below, in r²SCAN+rVV10, without the finer mesh. Energies count from the landing from above, and the images' include the smearing's entropy.", "steps": [{"minimum_eV": 0.0, "height_A": 2.28, "nearest_neighbours_A": {"C": [1.97]}}, {"hop": "climbed", "top_eV": 0.33, "images_height_A": [2.28, 2.28, 2.21, 1.88, 1.56, 1.45], "images_eV": [0.0, 0.05, 0.19, 0.33, 0.2, 0.17], "images_cell_moment_muB": [1.0, 1.0, 1.0, 1.0, 1.0, 1.0]}, {"minimum_eV": 0.17, "height_A": 1.45, "nearest_neighbours_A": {"C": [2.02, 2.04]}}, {"hop": "climbed", "top_eV": 0.76, "images_height_A": [1.45, 1.74, 1.82, 1.52, 0.86, -0.07], "images_eV": [0.17, 0.3, 0.11, 0.13, 0.76, 0.56], "images_cell_moment_muB": [1.0, 1.0, 1.0, 1.0, 1.0, 0.0], "its_dips_relaxed": [{"minimum_eV": 0.1, "height_A": 1.85, "nearest_neighbours_A": {"C": [2.1, 2.15]}}]}, {"minimum_eV": 0.56, "height_A": -0.07, "nearest_neighbours_A": {"C": [1.96, 1.96, 2.0, 2.0]}}, {"hop": "climbed", "top_eV": 0.77, "images_height_A": [-0.07, -0.0, -1.0, -1.82, -1.81, -1.45], "images_eV": [0.56, 0.77, 0.73, 0.1, 0.28, 0.17], "images_cell_moment_muB": [0.0, 0.0, 0.9, 1.0, 1.0, 1.0], "its_dips_relaxed": [{"minimum_eV": 0.1, "height_A": -1.86, "nearest_neighbours_A": {"C": [2.08, 2.17]}}]}, {"minimum_eV": 0.17, "height_A": -1.45, "nearest_neighbours_A": {"C": [2.02, 2.04]}}, {"hop": "a copy of another by symmetry", "top_eV": 0.33, "images_height_A": [-1.45, -1.56, -1.88, -2.21, -2.28, -2.28], "images_eV": [0.17, 0.2, 0.33, 0.19, 0.05, 0.0], "images_cell_moment_muB": [1.0, 1.0, 1.0, 1.0, 1.0, 1.0]}, {"minimum_eV": 0.0, "height_A": -2.28, "nearest_neighbours_A": {"C": [1.97]}}], "crosses_this_far_from_the_axis_A": 0.0, "higher_paths_tops_eV": [0.84]}, "structures": {"about": "Cartesian positions in Å, from r²SCAN+rVV10, of the guest and of 24 of the sheet's atoms about its way.", "cell": [[14.728, 0.0, 0.0], [-7.364, 12.755, 0.0], [0.0, 0.0, 14.0]], "empty": ["C -1.83 2.49 0.25", "C -0.61 1.87 0.58", "C -1.84 3.91 0.16", "C 0.61 -1.87 -0.58", "C 1.83 -2.49 -0.25", "C 1.92 0.40 0.58", "C 3.07 -0.34 0.25", "C 0.61 2.52 0.52", "C 1.87 1.79 0.52", "C 0.62 3.92 0.30", "C 3.05 -1.76 0.00", "C 3.08 2.50 0.30", "C -4.30 -0.36 -0.16", "C -3.08 -2.50 -0.30", "C -3.07 0.34 -0.25", "C -1.92 -0.40 -0.58", "C -3.05 1.76 0.00", "C -0.62 -3.92 -0.30", "C -1.87 -1.79 -0.52", "C -0.61 -2.52 -0.52", "H -1.04 0.14 -0.86", "H -0.64 0.83 0.86", "H 1.04 -0.14 0.86", "H 0.64 -0.83 -0.86"], "landing_from_above": ["Cu -0.83 2.32 2.68", "C -1.85 2.49 0.30", "C -0.63 1.87 0.78", "C -1.85 3.91 0.21", "C 0.61 -1.86 -0.58", "C 1.83 -2.49 -0.25", "C 1.93 0.40 0.58", "C 3.07 -0.34 0.23", "C 0.63 2.52 0.58", "C 1.87 1.79 0.52", "C 0.63 3.92 0.34", "C 3.05 -1.76 -0.01", "C 3.09 2.50 0.28", "C -4.30 -0.36 -0.16", "C -3.08 -2.50 -0.30", "C -3.06 0.34 -0.23", "C -1.92 -0.40 -0.55", "C -3.04 1.76 0.01", "C -0.62 -3.92 -0.31", "C -1.87 -1.78 -0.51", "C -0.61 -2.51 -0.52", "H -1.03 0.15 -0.82", "H -0.63 0.80 0.87", "H 1.04 -0.14 0.88", "H 0.64 -0.83 -0.85"], "top_of_the_path": ["Cu -0.04 0.03 0.00", "C -1.83 2.48 0.28", "C -0.62 1.83 0.72", "C -1.83 3.89 0.19", "C 0.62 -1.85 -0.70", "C 1.83 -2.48 -0.27", "C 1.91 0.39 0.70", "C 3.06 -0.34 0.27", "C 0.64 2.54 0.68", "C 1.89 1.82 0.67", "C 0.63 3.92 0.41", "C 3.04 -1.76 0.00", "C 3.09 2.51 0.40", "C -4.29 -0.36 -0.19", "C -3.08 -2.50 -0.41", "C -3.06 0.34 -0.28", "C -1.90 -0.38 -0.72", "C -3.04 1.76 0.00", "C -0.63 -3.93 -0.40", "C -1.88 -1.82 -0.68", "C -0.63 -2.54 -0.67", "H -1.35 0.12 -1.54", "H -0.78 1.11 1.54", "H 1.26 -0.15 1.41", "H 0.76 -1.02 -1.41"]}, "run_times": ["relaxation with r²SCAN+rVV10 in our DFT code (2 atoms): 4 s on 8 vCPUs (AMD EPYC).", "starting structures, relaxed by the learned potential PET-MAD-S 1.6 (74 atoms): 76 s on 4 vCPUs (AMD EPYC).", "r²SCAN+rVV10 relaxations in our DFT code, with searches for lower electronic states, 22 runs (74 to 75 atoms): 94 to 251 s each on 16 vCPUs (AMD EPYC).", "a search for resting places and paths, by the learned potential PET-MAD-S 1.6 (75 atoms): 807 s on 8 vCPUs (Intel Xeon).", "r²SCAN+rVV10 climbing elastic band in our DFT code, with a search for lower electronic states at its top, 7 runs (75 atoms): 534 to 1,476 s each on 16 vCPUs (AMD EPYC).", "single points in our DFT code, with searches for lower electronic states, by r²SCAN+rVV10, rev-vdW-DF2, RPBE, 6 runs (1 to 75 atoms): 37 to 448 s each on 16 vCPUs (AMD EPYC).", "HSE06+rVV10 single point in our DFT code, started from r²SCAN+rVV10's, with searches for lower electronic states, 4 runs (1 to 75 atoms): 18 to 61 s each on one H200.", "single points in our DFT code, with searches for lower electronic states, by r²SCAN+rVV10 (74 atoms): 110 s on 16 vCPUs (AMD EPYC).", "r²SCAN+rVV10 relaxation of the solid metal in our DFT code (1 atoms): 9 s on 8 vCPUs (AMD EPYC)."]}